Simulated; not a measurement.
{"formula": "ScVO4", "space_group": "I4_1/a", "property": "point defect", "of": {"defect": "Zr on Sc's site"}, "method": {"name": "HSE06 supercell at one k-point, with the atoms held where r²SCAN left them after a search in PBEsol, and corrected for its size", "program": "VASP 6.6.1, with our DFT code for the band gap and the permittivities, and pydefect 0.10.1 for the correction", "known_error": "Twenty donors' levels were 0.13 eV from measured ones on average, but the eight deeper than 0.1 eV were 0.3 off and the worst 1.2."}, "notes": ["Charges from +1 to −1 were calculated, in a supercell of 96 atoms whose images lie 9.7 Å apart. There, at one mean-value k-point, away from Γ, VASP relaxed eight defect structures with PBEsol, and then, with r²SCAN, the best at each charge that the defect held. A relaxation stops, often at its first step in the second functional, once it is predicted to gain under 4 meV more in the first or 8 meV in the second, and that gain is counted. One that runs out of steps may have up to 50 meV left. The size correction (after Kumagai and Oba) uses a static permittivity of 16 to 25 by axis.", "Only the nearest neighbours are listed, so longer bonds may be left out.", "In such a compound of V, HSE06's gap may be too wide as well as too narrow, and the levels' depths err with it.", "The remaining notes are on the crystal's structure and ground state.", "In our tests on thirteen oxides of pentavalent V, the gap in r²SCAN was from 13% narrower than the measured one to 30% wider, and more often wider."], "caution": "Some of these results are doubtful; see the notes after them.", "values": {"host_band_gap_eV": 3.98, "stable_charges": [1, 0], "further_charges_may_be_stable": true, "transition_levels": [{"charges": "+1/0", "above_valence_band_eV": 2.8, "below_conduction_band_eV": 1.17}]}, "structure": {"origin_choice": 2, "cell": {"a": 4.851, "c": 10.621}, "sites": [["Sc", "4a", 0, 0.25, 0.125], ["V", "4b", 0, 0.25, 0.625], ["O", "16f", 0.1617, 0.0111, 0.2928]], "relaxed_in": "r²SCAN", "starting_structure": "a calculated one from the Open Quantum Materials Database"}, "ground_state": {"method": "r²SCAN", "program": "our DFT code", "energy_above_hull_meV_per_atom": 24, "magnetic_order": "none"}, "notes_on_the_results": {"notes": ["VASP then ran HSE06 on three of the defect's structures and on the perfect cell, with the atoms held. Those are the states that were stable in r²SCAN or might become so, and the hybrid hasn't tested any other charge. The valence-band top is the perfect cell's highest level, moved by r²SCAN's step from its k-point to the true top, and the gap of 4.0 eV is HSE06's by our DFT code.", "As the Fermi level rises through the gap, the defect's charge goes from +1 to 0. (+1/0) lies 2.80 eV above the valence-band top and 1.17 eV below the conduction-band bottom. No negative state was found to be stable in the gap (but no starting structure put a second electron into the first one's distortion).", "Counting from the valence-band top, the study from r²SCAN's energies, in the same gap, has (+1/0) at 3.23 eV. That study's energy at a charge of 0 isn't plain r²SCAN's, whose self-interaction tends to spread a carrier. The trapped electron's energy is taken from its orbital, as calculated in the same structure without that carrier.", "At a charge of +1, it has 8 O at 2.16 to 2.24 Å, where Sc had 8 O at 2.19 to 2.27 Å. At a charge of 0, with one unpaired electron and 89% of the atoms' spin on one V, it has 8 O at 2.09 to 2.28 Å, where Sc had 8 O at 2.19 to 2.27 Å.", "At a charge of 0, HSE06 leaves a force of 0.7 eV/Å, net of any in the perfect cell, on an atom, so that state might gain up to some tenths of an eV by relaxing. With self-interaction taken out, the study in r²SCAN traps an electron 0.75 eV from the conduction-band bottom, at a charge of 0. Methods can differ by half an eV or more on such a carrier, even on one structure.", "Where Zr has a partly filled d or f shell, its levels are less sure, since its structures and spins are r²SCAN's, and a hybrid too can misplace such a shell. At a charge of −1 the extra electrons spread widely from each of the search's usual starting structures that settled in PBEsol, whose conduction band lies too low. So four distorted starting structures were relaxed again at a k-point where that band lies 0.08 eV higher. None gave a settled structure with those electrons localised in the gap. A DX centre isn't ruled out.", "The remaining notes are on the crystal's structure and ground state.", "The crystal lies 24 meV per atom above another structure of this formula, a measured one (COD 4501809) in space group I4_1/amd."]}, "run_times": {"this_property": ["Our DFT code, r²SCAN single point (12 atoms, 75 k-points): 4 s on 4 vCPUs (AMD EPYC).", "Our DFT code, HSE06 single point with band energies (12 atoms, 75 k-points, bands at 1 k-point): 24 s on 16 vCPUs (AMD EPYC).", "Our DFT code, r²SCAN single point with band energies (12 atoms, 147 k-points, bands at 4 k-points): 6 s on 4 vCPUs (AMD EPYC).", "Our DFT code, r²SCAN DFPT Γ-point phonons, permittivity and Born charges with their ground state (12 atoms, 128 k-points, further k-points of its own for the field's response): 15 s on 16 vCPUs (AMD EPYC).", "pydefect, finite-size charge corrections, 14 runs: 2 to 5 s each on 4 vCPUs, summing to 45 s.", "Its runs, timed or not, include those on the perfect crystal, and the semilocal search for the defect's structures."]}}